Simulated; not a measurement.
{"formula": "Sc4Ni2PdCu", "space_group": "R-3m", "property": "electric field gradients and quadrupole couplings", "method": {"name": "r²SCAN", "program": "our DFT code", "known_error": "In our tests on 74 crystals, 83 quadrupole couplings of various elements lay typically 10% from the measured ones, and within 25% four times in five, though small ones can be far off."}, "notes": ["The gradients are for atoms at rest. Vzz is the tensor's principal value of largest size. A coupling is the size of eQVzz/h, for the isotope's tabulated quadrupole moment Q (Stone, IAEA, INDC(NDS)-0833, 2021). A site's number counts its element's sites in the structure's order.", "The gradient at Pd is what is left of large parts that cancel. In our repeats of gradients over 0.3 × 10²¹ V/m² that passed our other checks, our DFT code's and VASP's sizes differed by over a quarter at 3 of 36 sites of Pd and 12 of 55 of Pt.", "The gradient at Ni is less sure than the known error says. In our repeats of gradients over 0.3 × 10²¹ V/m² that passed our other checks, our DFT code's and VASP's sizes differed by over a quarter at 17 of 48 sites of Ni and 12 of 44 of Ir, against 4% of all others."], "caution": "Some of these results are doubtful; see the notes after them.", "values": {"sites": {"Sc1": {"Vzz_1e21_V_per_m2": -0.63, "asymmetry": 0.0, "isotope": "45Sc", "quadrupole_coupling_size_MHz": 3.34, "highest_NQR_line_MHz": 0.715}, "Sc2": {"Vzz_1e21_V_per_m2": 0.65, "asymmetry": 0.0, "isotope": "45Sc", "quadrupole_coupling_size_MHz": 3.45, "highest_NQR_line_MHz": 0.739}, "Ni": {"Vzz_1e21_V_per_m2": 0.06, "asymmetry": 0.0, "isotope": "61Ni", "quadrupole_coupling_size_MHz": 0.226, "highest_NQR_line_MHz": 0.113}, "Pd": {"Vzz_1e21_V_per_m2": -1.11, "asymmetry": 0.0, "isotope": "105Pd", "quadrupole_coupling_size_MHz": 17.6, "highest_NQR_line_MHz": 5.29}, "Cu": {"Vzz_1e21_V_per_m2": 0.48, "asymmetry": 0.0, "Vzz_axis": "along c (towards a neighbouring Sc)", "isotope": "63Cu", "quadrupole_coupling_size_MHz": 2.56, "highest_NQR_line_MHz": 1.28}}}, "structure": {"cell": {"a": 4.536, "c": 22.249}, "sites": [["Sc", "6c", 0, 0, 0.1264], ["Sc", "6c", 0, 0, 0.3764], ["Ni", "6c", 0, 0, 0.2508], ["Pd", "3a", 0, 0, 0], ["Cu", "3b", 0, 0, 0.5]], "relaxed_in": "r²SCAN", "starting_structure": "a calculated one from the Alexandria database"}, "ground_state": {"method": "r²SCAN", "program": "our DFT code", "energy_above_hull_meV_per_atom": 9, "magnetic_order": "none"}, "notes_on_the_results": {"notes": ["By Löwdin's projections, Cu's d orbitals hold 9.69 electrons, and dxy + dx²−y² − (dxz + dyz)/2 − dz² is 0.00, with z along the axis of Vzz. These counts move charge from anions to cations, so they compare only between sites with like neighbours, and to about 0.03 electron. A positive imbalance makes Vzz more positive, but uneven p orbitals, which aren't counted, often outweigh it.", "At Sc1, Sc2, Ni and Pd, a coarser mesh of k-points may change the gradient by up to a quarter, or by 0.04 × 10²¹ V/m² where it is small."]}, "run_times": {"this_property": ["Our DFT code, r²SCAN single point with electric field gradients (8 atoms, 2,916 k-points): 15 s on 16 vCPUs (AMD EPYC).", "Our DFT code, r²SCAN single point with electric field gradients (8 atoms, 1,372 k-points): 33 s on 4 vCPUs (AMD EPYC).", "Our DFT code, r²SCAN single point (8 atoms, 864 k-points): 30 s on 4 vCPUs (AMD EPYC).", "Together these used 8.2 vCPU-minutes."]}}